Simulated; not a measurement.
{"formula": "BaCa2SnI8", "space_group": "P2/m", "property": "orbital make-up of the electronic states", "method": {"name": "r²SCAN+rVV10, with Löwdin's projections of the states", "program": "our DFT code", "known_error": "In our tests on 61 crystals, our DFT code and VASP agreed within 0.05 eV on a centre and 1 point on a share nine times in ten, but another choice of orbitals often changes a share by 10 to 60% of itself, and typically moves a centre by 0.1 eV, or by 0.3 for an early metal's d and 0.7 for a metal's p."}, "notes": ["Our DFT code projects the states on free atoms' orbitals, made orthogonal by Löwdin's method, and our own script averages over energy, so counts and shares are approximate.", "A shell's centre is the mean energy of the middle 80% of its filled states, over all its element's atoms, and its marks are the means around their 10% and 90% points. Its count includes its share of the bonds, so a formally empty shell has one too.", "Energies are from the valence-band top, and states are counted down to −17 eV. A shell may have gaps between its marks, so its centre is a mean and needn't be a level. Weight in a distant band can pull a mark far out, and the centre too.", "The shares of the highest filled and the lowest empty state are means over any states that are degenerate with them. Those within 0.3 eV can differ, since a flatter band nearby can outweigh that state.", "The rest of the states lies in shells that aren't named, such as most elements' outer s, or in no orbital, as between the atoms. Most metals' empty p shells aren't projected on, so their neighbours' counts and shares take in part of that weight.", "The empty d shells of Ba and Ca are projected on for the shares, and not for the counts.", "The d shells of Ba and Ca are wide enough to take in part of the neighbours' states, so their weight in the filled states can be too high.", "These states are calculated without spin–orbit coupling, which would split Ba 5p, I 5p and Sn 5p.", "The remaining notes are on the crystal's structure and ground state.", "The gap of a halide in r²SCAN+rVV10 is typically 25 to 35% too narrow, by our tests.", "With spin–orbit coupling a gap in r²SCAN+rVV10 is usually too narrow, so it needn't be nearer the real one than the gap without."], "structure": {"cell": {"a": 7.23, "b": 9.431, "c": 7.69, "beta": 90.11}, "sites": [["Ba", "1a", 0, 0, 0], ["Ca", "2l", 0.5, 0.2571, 0.5], ["Sn", "1b", 0, 0.5, 0], ["I", "2m", 0.2626, 0, 0.6331], ["I", "2n", 0.2494, 0.5, 0.6524], ["I", "4o", 0.2642, 0.2672, 0.159]], "relaxed_in": "r²SCAN+rVV10", "starting_structure": "a calculated one from the Alexandria database"}, "values": {"filled_shells": {"Ba 5p": {"electrons_per_atom": 6.0, "centre_eV": -12.66, "lower_mark_eV": -13.0, "upper_mark_eV": -11.6}, "Sn 5s": {"electrons_per_atom": 2.0, "centre_eV": -5.26, "lower_mark_eV": -7.5, "upper_mark_eV": -0.3}, "Sn 5p": {"electrons_per_atom": 1.6, "centre_eV": null, "lower_mark_eV": null, "upper_mark_eV": -2.0}, "I 5p": {"electrons_per_atom": 5.6, "centre_eV": -1.72, "lower_mark_eV": -2.9, "upper_mark_eV": -0.8}}, "shares_within_0.3_eV_of_the_valence_band_top_percent": {"I 5p": 74, "Sn 5s": 20, "Ca 3d": 2, "Ba 5d": 2, "the rest": 2}, "shares_within_0.3_eV_of_the_conduction_band_bottom_percent": {"Sn 5p": 58, "Ca 3d": 17, "I 5p": 12, "the rest": 13}, "shares_of_the_highest_filled_state_percent": {"I 5p": 78, "Sn 5s": 20, "Ca 3d": 1, "the rest": 1}, "shares_of_the_lowest_empty_state_percent": {"Sn 5p": 60, "Ca 3d": 18, "I 5p": 8, "the rest": 14}}, "ground_state": {"method": "r²SCAN+rVV10", "program": "our DFT code", "energy_above_hull_meV_per_atom": 67, "magnetic_order": "none"}, "notes_on_the_results": {"notes": ["Part of Sn 5p lies far down, among the s bands, which pull its lower mark down to −11.5 eV, and can pull its centre too, which comes out at −3.65 eV, so neither is given as a value.", "The highest energy at which Ba 5p holds most of the states is −12.79 eV, and the next band begins 0.45 eV above that."]}, "run_times": {"this_property": ["Our DFT code, r²SCAN+rVV10 single point with density of states, 2 runs (12 atoms, 48 k-points, 384-point k-mesh for the density of states): 83 to 93 s each on 16 vCPUs (Intel Xeon).", "Of these, the runs added for the analysis of the shells (methods run: r²SCAN+rVV10) used 25 vCPU-minutes.", "Of these, the runs added for the analysis of the band edges (methods run: r²SCAN+rVV10) used 22 vCPU-minutes.", "A calculation may also rest on runs that weren't added for it."]}}